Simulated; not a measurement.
{"material": "amorphous Sc₀.₆Zr₀.₄O₁.₇ on monolayer MoS₂", "family": "amorphous insulators on monolayer channels", "design": {"channel": "MoS2", "host": "Sc", "guest": "Zr", "share": 0.4, "nitrogen": 0}, "what": "one cell of amorphous Sc₀.₆Zr₀.₄O₁.₇", "formula": "Sc24Zr16O68", "method": "Quenched from the melt with the learned potential PET-MAD, which also gave the vibrations, and relaxed with its cell in r²SCAN (our DFT code). The gap with vibrations is from one snapshot, so its difference from the gap at rest is noisy. A gap is at Γ. It passes over one filled level for every 20 anions, and up to as many empty ones that are spread over fewer than ten atoms. The optical permittivity is from r²SCAN in VASP.", "check_against_measurements": {"summary": "This method failed its check, against 20 barriers for holes by photoemission on MoS₂ and WS₂ of one or more layers. A change of insulator was 1.31 eV off (root mean square), where 0.5 was allowed and predicting no change gives 1.28. The values were 1.0 eV off, and the worst, one each of TiO₂ and ZnO, 2.5 eV. Three changes of channel on silica were 0.95 eV off, against 0.57. Six conduction edges by internal photoemission were from 0.4 eV too low to 1.4 eV too high. These figures are from before hydrogen was tethered to the anions in the melt. The channel's gap, which the barrier for electrons subtracts, is unchecked, as are the density, the permittivity and the bonds.", "properties": {}}, "caveats": ["By our own rule, a cell is partly crystallised if its cations' strongest Bragg peak is over half a perfect crystal's. Glassy ones have 0.15 to 0.4 of it, and some lie between.", "The hybrid's gaps of these glasses can miss those of real films by about 2 eV either way. Silica's is 9.9 eV against a measured 8.9 (Afanas'ev and Stesmans, 2000)."], "quench_ps": 13.8, "partly_crystallised": false, "density_g_cm3": 4.244, "optical_permittivity_zz": 4.251, "gap_ev": {"r2scan": 4.247, "hse06": 5.412, "dielectric_dependent_pbe0": 6.036, "dielectric_dependent_pbe0_with_vibrations": 5.919}, "cations": {"Sc": {"anions_around": 5.833, "median_bond_angstrom": 2.105}, "Zr": {"anions_around": 6.188, "median_bond_angstrom": 2.12}}, "largest_force_left_ev_angstrom": 0.026, "structure_from_learned_potential": {"lattice_angstrom": [[11.257, 0.0, 0.0], [0.0, 11.257, 0.0], [0.0, 0.0, 11.257]], "sites_fractional": [["Sc", 0.6997, 0.6344, 0.1208], ["O", 0.8891, 0.3306, 0.8535], ["O", 0.0888, 0.7176, 0.155], ["Sc", 0.5679, 0.04, 0.3785], ["Zr", 0.2157, 0.8282, 0.0317], ["O", 0.82, 0.5336, 0.2101], ["O", 0.636, 0.7292, 0.9739], ["Zr", 0.6879, 0.8909, 0.9395], ["O", 0.0477, 0.4203, 0.6593], ["O", 0.1757, 0.6938, 0.9259], ["O", 0.069, 0.725, 0.4845], ["O", 0.0428, 0.8888, 0.0039], ["O", 0.4899, 0.3425, 0.2418], ["O", 0.172, 0.2331, 0.2333], ["Zr", 0.3369, 0.8958, 0.2875], ["Sc", 0.9015, 0.3428, 0.5417], ["Zr", 0.5315, 0.7106, 0.4109], ["O", 0.6521, 0.8703, 0.7551], ["Sc", 0.5236, 0.9287, 0.6488], ["Sc", 0.3644, 0.1662, 0.5229], ["O", 0.4738, 0.5713, 0.3188], ["Sc", 0.3814, 0.6344, 0.6518], ["Sc", 0.8619, 0.5038, 0.8208], ["Zr", 0.9782, 0.0545, 0.9533], ["O", 0.3268, 0.4421, 0.7126], ["O", 0.3007, 0.9828, 0.1256], ["O", 0.8698, 0.7155, 0.0664], ["Zr", 0.6881, 0.2855, 0.3131], ["O", 0.4731, 0.7757, 0.5822], ["O", 0.9802, 0.0646, 0.4171], ["O", 0.872, 0.5355, 0.521], ["O", 0.1622, 0.3863, 0.8764], ["Sc", 0.4998, 0.3606, 0.0607], ["Sc", 0.2285, 0.038, 0.726], ["O", 0.3327, 0.7428, 0.3888], ["Zr", 0.7126, 0.2864, 0.8849], ["O", 0.0761, 0.1951, 0.9762], ["O", 0.7336, 0.4771, 0.9332], ["O", 0.9779, 0.5591, 0.9415], ["Zr", 0.6849, 0.5255, 0.5812], ["Sc", 0.7673, 0.1141, 0.1163], ["O", 0.6526, 0.1109, 0.2488], ["Sc", 0.217, 0.3781, 0.5869], ["Sc", 0.0422, 0.2728, 0.7926], ["Zr", 0.9811, 0.5636, 0.1277], ["Zr", 0.1645, 0.6812, 0.3303], ["O", 0.2462, 0.5398, 0.2521], ["Sc", 0.0331, 0.8941, 0.4455], ["O", 0.5314, 0.3874, 0.8813], ["O", 0.2046, 0.6367, 0.7006], ["Zr", 0.2568, 0.5376, 0.8659], ["Sc", 0.3494, 0.2174, 0.2579], ["Sc", 0.4341, 0.2905, 0.7699], ["O", 0.3067, 0.3192, 0.416], ["Sc", 0.6419, 0.2159, 0.5894], ["O", 0.325, 0.4693, 0.0256], ["O", 0.6772, 0.6964, 0.2844], ["O", 0.0141, 0.567, 0.3152], ["O", 0.2233, 0.2072, 0.6322], ["O", 0.8877, 0.8936, 0.5852], ["O", 0.843, 0.2472, 0.2237], ["O", 0.7696, 0.9307, 0.094], ["O", 0.3798, 0.0259, 0.6323], ["O", 0.0504, 0.0708, 0.7878], ["O", 0.8566, 0.8579, 0.8502], ["O", 0.8092, 0.1155, 0.9356], ["O", 0.3388, 0.7577, 0.1464], ["O", 0.3644, 0.2249, 0.0744], ["O", 0.5152, 0.875, 0.3337], ["O", 0.3359, 0.1595, 0.8405], ["Zr", 0.0608, 0.5995, 0.6061], ["O", 0.4213, 0.6245, 0.8226], ["O", 0.2743, 0.9366, 0.8931], ["Zr", 0.9987, 0.1765, 0.2864], ["Zr", 0.3823, 0.0599, 0.9794], ["O", 0.1583, 0.8761, 0.3144], ["O", 0.6595, 0.4398, 0.4134], ["O", 0.0172, 0.3157, 0.406], ["O", 0.1786, 0.5189, 0.4798], ["O", 0.4705, 0.2911, 0.6001], ["O", 0.6212, 0.0327, 0.5471], ["O", 0.9079, 0.8011, 0.3263], ["O", 0.71, 0.7009, 0.5116], ["O", 0.6531, 0.2594, 0.0529], ["O", 0.9535, 0.0546, 0.1471], ["O", 0.7068, 0.613, 0.7415], ["Sc", 0.1389, 0.4132, 0.3186], ["Sc", 0.1879, 0.3182, 0.0418], ["O", 0.7397, 0.3765, 0.6621], ["O", 0.5044, 0.548, 0.5489], ["O", 0.5438, 0.9966, 0.9637], ["O", 0.3751, 0.0669, 0.359], ["Sc", 0.9733, 0.0508, 0.6196], ["O", 0.7745, 0.2378, 0.4602], ["Sc", 0.5837, 0.5727, 0.889], ["Sc", 0.4732, 0.4169, 0.4141], ["Zr", 0.8359, 0.6421, 0.3656], ["Sc", 0.3891, 0.5857, 0.1618], ["O", 0.9357, 0.2148, 0.6512], ["O", 0.9397, 0.6684, 0.7345], ["O", 0.6092, 0.1966, 0.768], ["O", 0.5448, 0.2183, 0.4201], ["Sc", 0.928, 0.8598, 0.1591], ["O", 0.1266, 0.9697, 0.5882], ["O", 0.0727, 0.4125, 0.138], ["Zr", 0.7955, 0.7852, 0.6859], ["Sc", 0.9816, 0.7344, 0.9087], ["O", 0.5484, 0.5389, 0.0771]]}, "structure_after_r2scan": {"lattice_angstrom": [[10.941, -0.147, -0.091], [-0.147, 11.367, 0.031], [-0.091, 0.031, 11.41]], "sites_fractional": [["Sc", 0.696, 0.6547, 0.1261], ["O", 0.8915, 0.321, 0.8516], ["O", 0.0929, 0.7137, 0.1566], ["Sc", 0.5698, 0.0437, 0.3829], ["Zr", 0.2245, 0.8269, 0.0299], ["O", 0.8099, 0.5418, 0.2096], ["O", 0.6374, 0.7323, 0.9678], ["Zr", 0.6898, 0.8962, 0.9357], ["O", 0.0461, 0.4201, 0.6598], ["O", 0.1811, 0.6927, 0.9277], ["O", 0.0641, 0.7228, 0.4839], ["O", 0.0486, 0.8877, 0.0073], ["O", 0.495, 0.3479, 0.2405], ["O", 0.1715, 0.2353, 0.2325], ["Zr", 0.3393, 0.8962, 0.2851], ["Sc", 0.901, 0.3415, 0.5403], ["Zr", 0.5308, 0.7136, 0.4141], ["O", 0.653, 0.873, 0.7541], ["Sc", 0.5238, 0.933, 0.6477], ["Sc", 0.3586, 0.1682, 0.5203], ["O", 0.4779, 0.5746, 0.3166], ["Sc", 0.3822, 0.6332, 0.6531], ["Sc", 0.8711, 0.4937, 0.818], ["Zr", 0.9779, 0.0483, 0.9524], ["O", 0.3235, 0.4434, 0.7112], ["O", 0.3061, 0.9807, 0.1242], ["O", 0.8721, 0.715, 0.0655], ["Zr", 0.6825, 0.2876, 0.3091], ["O", 0.4732, 0.778, 0.5846], ["O", 0.9799, 0.0604, 0.4169], ["O", 0.8755, 0.5347, 0.5219], ["O", 0.1612, 0.3835, 0.8772], ["Sc", 0.5, 0.3639, 0.0585], ["Sc", 0.2296, 0.0392, 0.7302], ["O", 0.3351, 0.7425, 0.3873], ["Zr", 0.7097, 0.2817, 0.8848], ["O", 0.0785, 0.1895, 0.9739], ["O", 0.7355, 0.4656, 0.9212], ["O", 0.9801, 0.5573, 0.9449], ["Zr", 0.6856, 0.5253, 0.5813], ["Sc", 0.7606, 0.1093, 0.1168], ["O", 0.6399, 0.1148, 0.2445], ["Sc", 0.2141, 0.3792, 0.5827], ["Sc", 0.0466, 0.2646, 0.7899], ["Zr", 0.9769, 0.5631, 0.1296], ["Zr", 0.1632, 0.6799, 0.3326], ["O", 0.247, 0.5417, 0.2555], ["Sc", 0.0353, 0.893, 0.4483], ["O", 0.5238, 0.3838, 0.8818], ["O", 0.2045, 0.6369, 0.7048], ["Zr", 0.2559, 0.5365, 0.8656], ["Sc", 0.3555, 0.2172, 0.2601], ["Sc", 0.4263, 0.2915, 0.7639], ["O", 0.3021, 0.321, 0.4133], ["Sc", 0.6392, 0.2211, 0.5882], ["O", 0.3228, 0.469, 0.0289], ["O", 0.6771, 0.7065, 0.2904], ["O", 0.0108, 0.5622, 0.3156], ["O", 0.2216, 0.2107, 0.6367], ["O", 0.8859, 0.8899, 0.5857], ["O", 0.8403, 0.2428, 0.2238], ["O", 0.7679, 0.9232, 0.0965], ["O", 0.382, 0.0351, 0.6343], ["O", 0.047, 0.0689, 0.7862], ["O", 0.8626, 0.8581, 0.8512], ["O", 0.8028, 0.1033, 0.9374], ["O", 0.3489, 0.7585, 0.147], ["O", 0.3636, 0.2261, 0.078], ["O", 0.5188, 0.88, 0.3418], ["O", 0.3311, 0.161, 0.844], ["Zr", 0.0582, 0.5985, 0.605], ["O", 0.4244, 0.6201, 0.8228], ["O", 0.2797, 0.9375, 0.8934], ["Zr", 0.9977, 0.1734, 0.2879], ["Zr", 0.3847, 0.066, 0.9818], ["O", 0.1582, 0.8745, 0.3162], ["O", 0.6605, 0.438, 0.4174], ["O", 0.0208, 0.3119, 0.4089], ["O", 0.1823, 0.5238, 0.4827], ["O", 0.4684, 0.2976, 0.5955], ["O", 0.6243, 0.0394, 0.5499], ["O", 0.9112, 0.7996, 0.3237], ["O", 0.7148, 0.6982, 0.5141], ["O", 0.6507, 0.2562, 0.0503], ["O", 0.954, 0.0533, 0.1478], ["O", 0.7043, 0.611, 0.74], ["Sc", 0.1395, 0.4118, 0.3168], ["Sc", 0.1845, 0.3194, 0.0443], ["O", 0.7434, 0.3764, 0.6571], ["O", 0.501, 0.5518, 0.5436], ["O", 0.5483, 0.0028, 0.9658], ["O", 0.3692, 0.0646, 0.3597], ["Sc", 0.9703, 0.0497, 0.6157], ["O", 0.7701, 0.237, 0.4553], ["Sc", 0.5895, 0.5721, 0.8898], ["Sc", 0.4706, 0.4239, 0.411], ["Zr", 0.8368, 0.6426, 0.3677], ["Sc", 0.3899, 0.5861, 0.1607], ["O", 0.9342, 0.2119, 0.6466], ["O", 0.9426, 0.6667, 0.7372], ["O", 0.6034, 0.1982, 0.7637], ["O", 0.5338, 0.218, 0.4163], ["Sc", 0.9341, 0.8605, 0.1602], ["O", 0.1287, 0.971, 0.5898], ["O", 0.0676, 0.412, 0.1396], ["Zr", 0.7955, 0.7826, 0.69], ["Sc", 0.9833, 0.7315, 0.9116], ["O", 0.5542, 0.542, 0.0748]]}, "run_times": ["r²SCAN and HSE06 on the channel in our DFT code, 2 runs (3 to 12 atoms): 8 to 30 s each on 16 vCPUs (AMD EPYC, Intel Xeon).", "melt, quench and vibrations of the glass with PET-MAD, 6 runs (108 atoms): 1,836 to 2,384 s each on 4 vCPUs (AMD EPYC).", "r²SCAN relaxation of the glass in our DFT code, 6 runs (108 atoms): 117 to 609 s each on 16 vCPUs (AMD EPYC, Intel Xeon).", "levels of the glass in our DFT code, once with HSE06 and twice with dielectric-dependent PBE0, 6 runs (108 atoms): 247 to 283 s each on 16 vCPUs (AMD EPYC).", "melt and quench of the film with PET-MAD, 16 runs (128 atoms): 1,323 to 2,330 s each on 4 vCPUs (AMD EPYC).", "relaxation of the sheet on the film with PET-MAD and D3, 16 runs (164 atoms): 304 to 668 s each on 4 vCPUs (AMD EPYC).", "r²SCAN+rVV10 relaxation of the stack in our DFT code, 16 runs (164 atoms): 57 to 151 s each on 16 vCPUs (AMD EPYC, Intel Xeon)."]}